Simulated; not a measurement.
{"series": "Guests put into the same voids of amorphous Ru₅₀Ti₅₀, in which only the guest changes", "guest": "V", "host": "amorphous Ru₅₀Ti₅₀", "what": "One extra V atom, put in turn into each cell's roomiest void and the roomiest that lies 4.5 Å or more from that, and the lowest way that was found out of the place in which it comes to rest. That can be the site of a host atom, which it has pushed away. These are single hops, often uphill or with neighbours moving too, and not a path across the film.", "method": "Plane-wave PAW DFT in our DFT code, in neutral cells at the host's own lattice, with a Gaussian smearing of 0.1 eV and no vibrational terms. r²SCAN relaxed the atoms to about 0.025 eV/Å, and ran climbing-image elastic bands to 0.06, at the one k-point (¼, ¼, ¼) and without the program's default test that a top has only one unstable direction. Its energies are single points with a search for lower electronic states, on a shifted 2×2×2 mesh, with a smooth cutoff centred on 510 eV, and are extrapolated to no smearing. PBEsol and RPBE have the same structures, scaled to the host's volume in that functional, with no relaxation or search of their own, so a very low barrier can come out negative. They start from r²SCAN's state, or for a foreign guest from V to Ni afresh, with a moment on it.", "search": "The learned potential PET-MAD-S 1.6 let the guest fall, up to six times, to any lower state that it found within 2 Å or behind a barrier under 0.3 eV. It then pulled it in up to 16 directions until it rested in a well 2 Å or more away, and relaxed up to six of those paths. r²SCAN ran up to four of the lowest. From r²SCAN's start, another learned potential then made bands to up to 32 points around the guest, and r²SCAN ran up to three of the lowest. Where r²SCAN met a lower start, both searches proposed again from there, for up to six rounds in all. r²SCAN's lowest band from the last start that moves the guest 1.8 Å or more is given, with any that ends in a well preferred. In 1 of the voids a like guest's result pointed to a much lower path or site, so its path, or its whole structure with this guest in its place, was tried too, with more rounds from any lower start. ", "definitions": "The solution energy is the cell's with the guest, less the host's and that of an atom of the guest's element. Where the host relaxed to a lower state once the guest was taken out, that state is the reference (host_settled_by_eV). The barrier is the path's top over its start, and the top over the element is the sum of those two. Any settling of the glass along the path counts in its top and end. An element's reference is its crystal, relaxed in each functional: body-centred cubic V. A rate is (kT/h) exp(−barrier/kT), with that prefactor assumed, for a guest that is already at the start. It ignores the hop back, and so is no rate of diffusion. Neighbours lie within 0.45 Å of the sum of the two covalent radii. Charges and volumes are Bader's, and are null where the program warned of unstable basins at or beside the guest, and for Be, whose charges proved erratic. Moments are Hirshfeld's, and in a host that is otherwise no magnet a small one on the cell alone may be an artefact. atoms_near lists those within 3.6 Å of the guest, by their x, y and z from it in Å. band is at the one k-point, and gives each image's distance of the guest from its start in Å, and its energy in eV. Of the other bands, an unfinished one was usually stopped as too high, so its top is no saddle, and one to no well ends under 0.05 eV below its top. band's_warnings are the program's own codes. estimated_change_at_a_relaxed_volume_eV comes from the pressures and the bulk modulus, and isn't included in any value.", "lab_check": "This missed its check. In 16 scored cases in glasses of metals alone, the main method's mean barrier was on average 48% from the measured activation energy of diffusion (Hahn et al., 1987; Dörner and Mehrer, 1991; Sharma et al., 1994; Faupel et al., 2003; Rigoni et al., 2024), and too low in all, where our mark was 20%. So these single hops' barriers and rates shouldn't be taken for those of long-range diffusion. Changes between guests in one glass were off by a mean of 0.18 eV, or 65% of their measured size, and 8 of the 8 over 0.3 eV had the right sign. Ag's mean barrier in CuZr was 32% over a doubtful measurement that we had set aside beforehand. No solution energy was checked.", "known_errors": "Sites differ, so in nitrides and carbides a case's mean solution energy has a standard error of about 0.24 eV (34% of its typical size), and its mean barrier one of 0.23 eV (18%). In other hosts those are 0.16 eV (26%) and 0.18 eV (16%). A missed path leaves a barrier too high, and a missed site leaves a solution energy too high and usually its barrier too low. A settling of the glass that no run exposed counts as binding, and leaves a solution energy too low. The later rounds of the search lowered the first round's top by over 0.1 eV in 161 of 791 voids. In 5% of hops the motion across the top is chiefly the host's, so the barrier of the guest's own step may differ. In 15 cases, a search twice as hard from another seed moved 90 solution energies by a mean of 0.24 eV (31% of their mean size): 22 down and 14 up by over 0.1 eV, and at worst by 2.0. It moved 88 barriers by a mean of 0.29 eV (22% of their mean size): 22 down and 24 up by over 0.1 eV, and at worst by 2.5. It moved those 15 cases' mean barriers by a mean of 0.16 eV (12% of their mean size). Going from the one k-point to the mesh moved 1309 barriers of voids and vacancies by a mean of 0.05 eV (5% of their mean size), and a 3×3×3 mesh then moved 16 voids' barriers by a mean of 0.02 eV (1% of their mean size). VASP's r²SCAN, on the same structures, differed from 23 barriers by a mean of 0.005 eV (0.5% of their mean size). The test of a top's order left 13 voids' barriers unchanged, 12 of them in metallic glasses. Three more, in trial cells of nitrides, gave no comparison, as the repeat found a lower start. No larger cell was tried.", "the_host": {"cells": "3 periodic cells with no surface, chosen from four or five for a low energy and no strong Bragg peak, though so small a cell can be partly ordered or demixed. Learned potentials quenched them from the melt (NEP89, under 1 GPa, at about 100 K/ps; PET-MAD-S 1.6 at about 100 and 2000 K/ps). The learned PET-MAD-S 1.6 annealed each briefly and kept whichever of 510 or more local disturbances, swaps of unlike atoms among them, lowered it, and r²SCAN relaxed it to about zero stress. Such a glass can still settle further, and a deposited film can be more porous, less pure or crystalline.", "atoms_in_a_cell": {"Ru": 50, "Ti": 50}, "in_r²SCAN_without_spin": {"density_g_cm3": 8.17, "one_cell's_rough_bulk_modulus_GPa": 200, "states_at_the_Fermi_level_per_eV_and_atom": 0.7, "mean_Bader_charges_e": {"Ru": -1.29, "Ti": 1.29}}}, "over_the_voids": {"solution_energy_eV": {"count": 5, "mean": {"r²SCAN": 0.22, "PBEsol": 0.13, "RPBE": 0.17}, "r²SCAN's_range": [-0.65, 0.99], "r²SCAN's_standard_error": 0.27, "methods'_agreement_beyond_0.05_eV": {"on_each_member's_sign": {"agree": 3, "disagree": 1, "too_close_to_tell": 1}, "on_each_pair's_order": {"agree": 9, "disagree": 1}}}, "barrier_eV": {"count": 5, "mean": {"r²SCAN": 0.98, "PBEsol": 0.99, "RPBE": 0.96}, "r²SCAN's_range": [0.28, 1.61], "r²SCAN's_standard_error": 0.27, "methods'_agreement_beyond_0.05_eV": {"on_each_member's_sign": {"agree": 5, "disagree": 0}, "on_each_pair's_order": {"agree": 9, "disagree": 1}}}, "top_over_the_element_eV": {"count": 5, "mean": {"r²SCAN": 1.19, "PBEsol": 1.12, "RPBE": 1.12}, "r²SCAN's_range": [0.32, 1.82], "r²SCAN's_standard_error": 0.26, "methods'_agreement_beyond_0.05_eV": {"on_each_member's_sign": {"agree": 5, "disagree": 0}, "on_each_pair's_order": {"agree": 10, "disagree": 0}}}}, "voids": [{"cell": 1, "solution_energy_eV": {"r²SCAN": 0.27, "PBEsol": 0.04, "RPBE": 0.14}, "barrier_eV": {"r²SCAN": 1.55, "PBEsol": 1.72, "RPBE": 1.52}, "top_over_the_element_eV": {"r²SCAN": 1.82, "PBEsol": 1.76, "RPBE": 1.66}, "end_over_start_eV": {"r²SCAN": 1.28, "PBEsol": 1.51, "RPBE": 1.23}, "log10_of_the_hop's_rate_per_s": {"100 °C": {"r²SCAN": -8.1, "PBEsol": -10.3, "RPBE": -7.7, "spread": 2.6}, "400 °C": {"r²SCAN": 1.5, "PBEsol": 0.3, "RPBE": 1.8, "spread": 1.5}}, "in_r²SCAN": {"start's_distance_from_the_void_Å": 0.2, "at_the_start": {"neighbours": {"Ru": {"count": 6, "shortest_Å": 2.35, "mean_Å": 2.59}, "Ti": {"count": 6, "shortest_Å": 2.65, "mean_Å": 2.87}}, "charge_e": 0.8, "volume_Å³": 10.5, "moment_μB": 0.0, "cell's_moment_μB": 0.2, "atoms_near": "Ru -1.66 -0.86 -1.42; Ru -1.03 0.84 2.02; Ru 2.38 -0.81 -0.08; Ru 0.24 -2.56 -0.54; Ti 1.38 0.31 2.25; Ti -1.22 2.18 -0.97; Ti 1.12 -0.69 -2.35; Ti -1.71 -1.60 1.34; Ru 1.36 1.74 -1.59; Ru 0.98 2.56 0.98; Ti -3.16 0.63 0.33; Ti 1.09 -2.41 1.90"}, "host_atoms_displaced_over_1_Å_at_the_start": {"Ru": 2}, "rise_in_the_cell's_pressure_on_insertion_GPa": 1.33, "estimated_change_at_a_relaxed_volume_eV": {"solution_energy": -0.04, "barrier": -0.04}, "at_the_top": {"neighbours": {"Ru": {"count": 5, "shortest_Å": 2.25, "mean_Å": 2.65}, "Ti": {"count": 7, "shortest_Å": 2.45, "mean_Å": 2.89}}, "charge_e": 0.64, "volume_Å³": 11.8, "moment_μB": 0.0, "atoms_near": "Ru 1.65 0.04 1.53; Ru -1.26 -2.04 -0.31; Ti -0.79 -0.11 -2.32; Ru 1.72 0.53 -1.85; Ti -0.78 1.13 2.35; Ti 1.51 2.37 0.36; Ru -0.32 2.42 -1.52; Ti -0.46 -1.73 2.30; Ti 0.82 -2.48 -1.47; Ti -2.44 1.92 -0.39; Ru 1.44 -2.60 1.05; Ti -2.91 -0.79 1.12; Ru 3.08 -1.45 -0.57; Ru -3.18 -0.24 -1.33; Ru -0.71 3.31 1.10"}, "moving_most_across_the_top": "the guest", "at_the_end": {"neighbours": {"Ru": {"count": 6, "shortest_Å": 2.25, "mean_Å": 2.61}, "Ti": {"count": 7, "shortest_Å": 2.63, "mean_Å": 3.04}}, "charge_e": 0.83, "volume_Å³": 10.8, "moment_μB": 0.0}, "jump_Å": 2.83, "neighbours_left_behind": 6, "other_atoms_that_moved_over_1_Å": ["Ru 2.1", "Ti 1.3"], "band": [[0.0, 0.0], [0.2, 0.2], [0.5, 0.57], [0.7, 0.93], [0.9, 1.14], [1.3, 1.26], [1.5, 1.34], [1.8, 1.5], [2.3, 1.36], [2.6, 1.31], [2.8, 1.29]], "other_bands'_tops_eV": ["1.61", "1.61", "1.68", "1.87 (unfinished)", "2.07 (unfinished)", "2.07 (unfinished)"], "moved_with_spin": true, "rise_in_the_cell's_pressure_from_start_to_top_GPa": 0.52}}, {"cell": 1, "took_the_site_of_a_host_atom": "Ru", "solution_energy_eV": {"r²SCAN": -0.05, "PBEsol": 0.1, "RPBE": 0.03}, "barrier_eV": {"r²SCAN": 1.61, "PBEsol": 1.36, "RPBE": 1.42}, "top_over_the_element_eV": {"r²SCAN": 1.56, "PBEsol": 1.46, "RPBE": 1.45}, "end_over_start_eV": {"r²SCAN": 0.57, "PBEsol": 0.36, "RPBE": 0.52}, "log10_of_the_hop's_rate_per_s": {"100 °C": {"r²SCAN": -8.9, "PBEsol": -5.5, "RPBE": -6.3, "spread": 3.4}, "400 °C": {"r²SCAN": 1.1, "PBEsol": 2.9, "RPBE": 2.5, "spread": 1.8}}, "in_r²SCAN": {"start's_distance_from_the_void_Å": 2.2, "at_the_start": {"neighbours": {"Ru": {"count": 6, "shortest_Å": 2.39, "mean_Å": 2.54}, "Ti": {"count": 6, "shortest_Å": 2.63, "mean_Å": 3.01}}, "charge_e": 0.85, "volume_Å³": 10.6, "moment_μB": 0.0, "atoms_near": "Ru 0.61 2.07 -1.02; Ru -0.17 1.32 1.98; Ru 1.87 -1.54 -0.37; Ru -1.63 -1.03 1.62; Ti -0.98 -1.75 -1.70; Ru -2.60 0.03 -0.62; Ru 0.94 -0.25 -2.67; Ti 1.17 -1.31 2.28; Ti -1.67 2.48 -0.26; Ti 2.64 0.94 1.23; Ti -1.40 0.92 -2.67; Ti -0.63 -3.12 1.09"}, "host_atoms_displaced_over_1_Å_at_the_start": {"Ru": 4, "Ti": 1}, "rise_in_the_cell's_pressure_on_insertion_GPa": 1.95, "estimated_change_at_a_relaxed_volume_eV": {"solution_energy": -0.09, "barrier": 0.0}, "at_the_top": {"neighbours": {"Ru": {"count": 7, "shortest_Å": 2.25, "mean_Å": 2.66}, "Ti": {"count": 5, "shortest_Å": 2.58, "mean_Å": 3.02}}, "charge_e": 0.71, "volume_Å³": 11.9, "moment_μB": 0.7, "cell's_moment_μB": 1.1, "moment's_size_in_each_method_μB": {"r²SCAN": 0.7, "PBEsol": 0.0, "RPBE": 0.0}, "atoms_near": "Ru -1.63 1.11 -1.09; Ru 0.29 -2.27 -0.64; Ru 2.45 -0.58 -0.07; Ru 1.16 1.60 -1.64; Ti -0.12 -1.59 2.02; Ru -1.89 1.22 1.74; Ti 2.14 1.64 0.98; Ti -0.49 2.84 0.71; Ru -0.56 -0.43 -2.94; Ru -2.60 -1.16 1.13; Ti 2.04 -0.81 -2.51; Ti -2.39 -1.68 -1.62"}, "moving_most_across_the_top": "Ru, 2.3 Å from the guest", "at_the_end": {"neighbours": {"Ru": {"count": 8, "shortest_Å": 2.66, "mean_Å": 2.94}, "Ti": {"count": 6, "shortest_Å": 2.48, "mean_Å": 2.81}}, "charge_e": 0.62, "volume_Å³": 12.6, "moment_μB": 1.8, "cell's_moment_μB": 2.5, "moment's_size_in_each_method_μB": {"r²SCAN": 1.8, "PBEsol": 0.7, "RPBE": 1.4}}, "jump_Å": 3.17, "neighbours_left_behind": 7, "other_atoms_that_moved_over_1_Å": ["Ti 2.1", "Ru 1.9", "Ti 1.3"], "band": [[0.0, 0.0], [0.1, 0.19], [0.4, 0.65], [0.9, 1.2], [1.2, 1.45], [1.4, 1.41], [1.5, 1.67], [1.7, 1.62], [2.2, 1.59], [2.7, 1.2], [3.2, 0.67]], "other_bands'_tops_eV": ["1.91 (unfinished)", "2.03 (unfinished)", "2.39 (unfinished)", "2.42 (unfinished)", "2.55 (unfinished)"], "moved_with_spin": true, "rise_in_the_cell's_pressure_from_start_to_top_GPa": 0.02}}, {"cell": 2, "doubts": ["Some of these results are doubtful; see the notes after them."], "solution_energy_eV": {"r²SCAN": -0.65, "PBEsol": -0.83, "RPBE": -0.72}, "barrier_eV": {"r²SCAN": 0.97, "PBEsol": 0.95, "RPBE": 0.98}, "top_over_the_element_eV": {"r²SCAN": 0.32, "PBEsol": 0.12, "RPBE": 0.26}, "end_over_start_eV": {"r²SCAN": 0.42, "PBEsol": 0.25, "RPBE": 0.35}, "log10_of_the_hop's_rate_per_s": {"100 °C": {"r²SCAN": -0.1, "PBEsol": 0.0, "RPBE": -0.3, "spread": 0.3}, "400 °C": {"r²SCAN": 5.9, "PBEsol": 6.0, "RPBE": 5.8, "spread": 0.2}}, "in_r²SCAN": {"start's_distance_from_the_void_Å": 1.3, "at_the_start": {"neighbours": {"Ru": {"count": 6, "shortest_Å": 2.32, "mean_Å": 2.55}, "Ti": {"count": 6, "shortest_Å": 2.66, "mean_Å": 3.03}}, "charge_e": 0.55, "volume_Å³": 12.6, "moment_μB": 0.0, "atoms_near": "Ru -1.70 1.24 0.97; Ru 1.59 -0.17 -1.79; Ru -0.39 1.92 -1.49; Ru 2.33 1.07 0.28; Ru -1.00 -0.98 -2.25; Ti 0.45 -2.53 -0.69; Ti -1.08 -0.88 2.40; Ru 0.89 0.95 2.60; Ti 0.45 2.76 0.90; Ti -2.63 -1.57 0.12; Ti 1.60 -1.89 2.24; Ti -2.73 0.91 -1.79"}, "host_atoms_displaced_over_1_Å_at_the_start": {"Ru": 1}, "rise_in_the_cell's_pressure_on_insertion_GPa": 1.47, "estimated_change_at_a_relaxed_volume_eV": {"solution_energy": -0.05, "barrier": 0.03}, "at_the_top": {"neighbours": {"Ru": {"count": 7, "shortest_Å": 2.31, "mean_Å": 2.69}, "Ti": {"count": 7, "shortest_Å": 2.63, "mean_Å": 3.14}}, "charge_e": 0.83, "volume_Å³": 11.2, "moment_μB": 0.0, "atoms_near": "Ru -0.70 0.97 -1.98; Ru 1.18 2.00 -0.15; Ti -1.85 -1.57 -1.01; Ru 0.69 -1.58 -2.00; Ti -0.18 -1.25 2.37; Ru -0.78 1.65 2.12; Ru 1.78 0.68 2.12; Ru -0.24 -2.81 0.56; Ru -2.80 1.11 -0.19; Ti 2.99 0.22 -0.31; Ti -1.10 3.13 0.08; Ti -2.73 -0.20 1.89; Ti 1.79 0.79 -2.85; Ti 2.26 -2.73 -0.35"}, "moving_most_across_the_top": "Ru, 5.5 Å from the guest", "at_the_end": {"neighbours": {"Ru": {"count": 7, "shortest_Å": 2.39, "mean_Å": 2.7}, "Ti": {"count": 5, "shortest_Å": 2.76, "mean_Å": 2.89}}, "charge_e": 0.86, "volume_Å³": 11.2, "moment_μB": 0.0}, "jump_Å": 3.24, "neighbours_left_behind": 8, "other_atoms_that_moved_over_1_Å": ["Ti 2.3", "Ru 2.2", "Ru 2.2", "Ru 2.0", "Ru 1.4", "Ti 1.2"], "band": [[0.0, 0.0], [0.2, 0.13], [1.0, 0.73], [1.6, 0.66], [1.7, 0.59], [1.8, 0.73], [2.0, 0.78], [2.2, 0.96], [2.3, 0.58], [3.0, 0.61], [3.2, 0.46]], "other_bands'_tops_eV": ["1.58", "2.42", "2.03 (unfinished)", "2.15 (unfinished)", "2.16 (unfinished)", "2.22 (unfinished)"], "moved_with_spin": false, "rise_in_the_cell's_pressure_from_start_to_top_GPa": -0.41}, "notes_on_the_results": {"doubts": ["The motion across the top is chiefly that of other atoms, so the barrier of the hopping atom's own step may differ."]}}, {"cell": 2, "no_barrier": "The cell has largely crystallised around this guest, so this place gives no value."}, {"cell": 3, "solution_energy_eV": {"r²SCAN": 0.53, "PBEsol": 0.51, "RPBE": 0.54}, "barrier_eV": {"r²SCAN": 0.47, "PBEsol": 0.53, "RPBE": 0.47}, "top_over_the_element_eV": {"r²SCAN": 1.0, "PBEsol": 1.04, "RPBE": 1.0}, "end_over_start_eV": {"r²SCAN": -0.43, "PBEsol": -0.17, "RPBE": -0.36}, "log10_of_the_hop's_rate_per_s": {"100 °C": {"r²SCAN": 6.5, "PBEsol": 5.7, "RPBE": 6.6, "spread": 0.9}, "400 °C": {"r²SCAN": 9.6, "PBEsol": 9.2, "RPBE": 9.7, "spread": 0.5}}, "host_settled_by_eV": {"r²SCAN": 0.29}, "in_r²SCAN": {"start's_distance_from_the_void_Å": 1.2, "at_the_start": {"neighbours": {"Ru": {"count": 4, "shortest_Å": 2.33, "mean_Å": 2.65}, "Ti": {"count": 7, "shortest_Å": 2.33, "mean_Å": 2.8}}, "charge_e": 0.32, "volume_Å³": 12.9, "moment_μB": 0.0, "atoms_near": "Ru -1.51 1.24 -1.26; Ti 1.27 0.38 -1.91; Ru -0.13 -2.29 0.71; Ti -1.80 -0.14 1.73; Ti -0.36 2.43 1.08; Ru 2.60 -0.92 0.10; Ti 1.08 -0.91 2.52; Ti -1.61 -1.48 -2.07; Ti 2.54 1.58 0.74; Ru 1.21 2.65 -1.08; Ti 1.21 -2.50 -1.43; Ru 0.92 1.46 3.05"}, "host_atoms_displaced_over_1_Å_at_the_start": {"Ti": 1}, "rise_in_the_cell's_pressure_on_insertion_GPa": 1.56, "estimated_change_at_a_relaxed_volume_eV": {"solution_energy": -0.04, "barrier": -0.02}, "at_the_top": {"neighbours": {"Ru": {"count": 5, "shortest_Å": 2.29, "mean_Å": 2.66}, "Ti": {"count": 5, "shortest_Å": 2.52, "mean_Å": 2.72}}, "charge_e": 0.55, "volume_Å³": 12.3, "moment_μB": 1.0, "cell's_moment_μB": 1.3, "moment's_size_in_each_method_μB": {"r²SCAN": 1.0, "PBEsol": 0.0, "RPBE": 0.4}, "atoms_near": "Ru -1.66 1.11 -1.13; Ru 0.40 -2.21 0.92; Ti 2.18 -0.61 -1.12; Ti -0.92 -0.46 2.39; Ti 0.54 2.17 1.53; Ru 1.86 1.84 -0.83; Ti -1.11 -1.94 -1.63; Ru 0.25 0.06 -2.77; Ti -2.91 -0.61 0.51; Ru -2.04 1.64 1.58; Ru -0.77 3.47 -0.33; Ti 3.24 0.90 1.23"}, "moving_most_across_the_top": "the guest", "at_the_end": {"neighbours": {"Ru": {"count": 5, "shortest_Å": 2.23, "mean_Å": 2.59}, "Ti": {"count": 7, "shortest_Å": 2.82, "mean_Å": 2.97}}, "charge_e": 0.77, "volume_Å³": 12.0, "moment_μB": 0.8, "cell's_moment_μB": 0.9, "moment's_size_in_each_method_μB": {"r²SCAN": 0.8, "PBEsol": 0.0, "RPBE": 0.4}}, "jump_Å": 2.39, "neighbours_left_behind": 5, "other_atoms_that_moved_over_1_Å": ["Ru 2.1", "Ti 1.5"], "band": [[0.0, 0.0], [0.1, 0.16], [0.1, 0.28], [0.2, 0.23], [0.3, 0.39], [0.7, 0.35], [1.0, 0.47], [1.3, 0.32], [1.5, 0.01], [1.9, -0.27], [2.4, -0.45]], "other_bands'_tops_eV": ["0.47", "0.79", "1.47 (unfinished)", "1.47 (unfinished)", "1.58 (unfinished)"], "moved_with_spin": true, "rise_in_the_cell's_pressure_from_start_to_top_GPa": 0.34}}, {"cell": 3, "took_the_site_of_a_host_atom": "Ti", "solution_energy_eV": {"r²SCAN": 0.99, "PBEsol": 0.83, "RPBE": 0.85}, "barrier_eV": {"r²SCAN": 0.28, "PBEsol": 0.39, "RPBE": 0.39}, "top_over_the_element_eV": {"r²SCAN": 1.27, "PBEsol": 1.22, "RPBE": 1.25}, "end_over_start_eV": {"r²SCAN": -0.14, "PBEsol": -0.04, "RPBE": -0.09}, "log10_of_the_hop's_rate_per_s": {"100 °C": {"r²SCAN": 9.1, "PBEsol": 7.6, "RPBE": 7.6, "spread": 1.5}, "400 °C": {"r²SCAN": 11.0, "PBEsol": 10.2, "RPBE": 10.2, "spread": 0.8}}, "host_settled_by_eV": {"r²SCAN": 0.29}, "in_r²SCAN": {"start's_distance_from_the_void_Å": 1.5, "at_the_start": {"neighbours": {"Ru": {"count": 7, "shortest_Å": 2.41, "mean_Å": 2.77}, "Ti": {"count": 6, "shortest_Å": 2.53, "mean_Å": 2.83}}, "charge_e": 0.77, "volume_Å³": 11.2, "moment_μB": 0.0, "atoms_near": "Ru -0.38 2.38 0.02; Ru -2.38 0.48 0.68; Ti 2.10 -0.60 -1.29; Ru 0.24 1.01 -2.40; Ru 0.56 -2.53 -0.47; Ti -0.22 1.00 2.47; Ru 2.22 -0.76 1.33; Ti -2.04 0.98 -1.70; Ti -2.25 -1.83 -0.13; Ti 0.22 -2.25 1.99; Ti -0.39 -1.55 -2.62; Ru 2.19 2.07 -1.00; Ru 1.93 2.15 1.65; Ru -1.84 -1.44 2.62"}, "host_atoms_displaced_over_1_Å_at_the_start": {"Ru": 1, "Ti": 1}, "rise_in_the_cell's_pressure_on_insertion_GPa": 1.55, "estimated_change_at_a_relaxed_volume_eV": {"solution_energy": -0.04, "barrier": 0.0}, "at_the_top": {"neighbours": {"Ru": {"count": 7, "shortest_Å": 2.44, "mean_Å": 2.92}, "Ti": {"count": 6, "shortest_Å": 2.52, "mean_Å": 2.73}}, "charge_e": 0.49, "volume_Å³": 12.7, "moment_μB": 1.5, "cell's_moment_μB": 1.8, "moment's_size_in_each_method_μB": {"r²SCAN": 1.5, "PBEsol": 0.0, "RPBE": 0.8}, "atoms_near": "Ru -1.85 1.39 0.76; Ti 2.32 0.86 -0.48; Ti -1.08 1.95 -1.46; Ti -2.26 -1.30 0.56; Ti 0.46 -1.10 -2.43; Ru 2.09 -1.71 -0.43; Ti 1.16 -1.28 2.14; Ru -0.38 -2.73 0.27; Ru -1.04 -0.51 2.69; Ti 0.63 1.83 2.35; Ru 0.55 3.09 0.14; Ru -2.08 -0.93 -2.27; Ru 1.15 1.79 -2.41"}, "moving_most_across_the_top": "Ti, 2.7 Å from the guest", "at_the_end": {"neighbours": {"Ru": {"count": 5, "shortest_Å": 2.31, "mean_Å": 2.51}, "Ti": {"count": 8, "shortest_Å": 2.86, "mean_Å": 3.14}}, "charge_e": 0.82, "volume_Å³": 11.5, "moment_μB": 0.0}, "jump_Å": 2.93, "neighbours_left_behind": 7, "other_atoms_that_moved_over_1_Å": ["Ti 2.7", "Ti 1.9", "Ru 1.1"], "band": [[0.0, 0.0], [0.3, 0.24], [0.8, 0.33], [1.1, 0.3], [1.1, 0.26], [1.3], [1.5, 0.27], [1.8, 0.26], [2.3, 0.18], [2.7, -0.01], [2.9, -0.07]], "other_bands'_tops_eV": ["0.44", "0.76 (unfinished)", "1.15 (unfinished)", "1.42 (unfinished)", "1.45 (unfinished)"], "moved_with_spin": true, "rise_in_the_cell's_pressure_from_start_to_top_GPa": 0.06}}], "run_times": ["a search for paths on the learned potential PET-MAD-S 1.6 (101 atoms): 2,876 s on 16 vCPUs (AMD EPYC).", "r²SCAN relaxations and elastic bands in our DFT code, for a guest in a void, 18 runs (101 atoms): 43 to 501 s each on one H100.", "searches for saddles and their ends with a learned potential, and not DFT, 9 runs (101 atoms): 105 to 203 s each on one shared H100.", "a search for paths on the learned potential PET-MAD-S 1.6, 2 runs (101 atoms): 1,023 to 1,539 s each on 4 vCPUs (AMD EPYC, Intel Xeon).", "searches for lower electronic states, and single points in r²SCAN, PBEsol and RPBE, in our DFT code, 10 runs (100 to 101 atoms): 37 to 128 s each on one H100.", "r²SCAN relaxation of an element's crystal in our DFT code (1 atoms): 10 s on 8 vCPUs (AMD EPYC).", "PBEsol relaxation of an element's crystal in our DFT code (1 atoms): 8 s on 8 vCPUs (AMD EPYC).", "RPBE relaxation of an element's crystal in our DFT code (1 atoms): 8 s on 8 vCPUs (AMD EPYC).", "searches for lower electronic states, and single points in r²SCAN, PBEsol and RPBE, in our DFT code, 2 runs (100 atoms): 41 to 43 s each on one H200."]}